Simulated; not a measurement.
{"formula": "TaMnIr2", "space_group": "I4/mmm", "property": "relaxed structure and formation energy", "method": {"name": "r²SCAN", "program": "dft", "known_error": "On magnetic metals in our tests, it missed measured formation enthalpies by 0.08 eV per atom and volumes by 2% on average. Its competing phases and elements may have used any of our builds. Put on one zero, their energies agreed within 0.13 meV per atom in nine of ten, but about one magnetic run in fifty ended in another state."}, "notes": ["A learned potential took the relaxation's first steps, and DFT finished it. No distortion of lower symmetry was looked for, except any that an order of spins or orbitals brings, so the crystal may be unstable against one.", "The values with spin–orbit coupling rest on a further run, with no atom moved and the spins started along c. All the others leave it out.", "The hull is built from a list of measured and predicted phases of these elements, in the same method. Most of those were relaxed by a learned potential and then loosely by DFT, which in a few left the potential's cell as it was.", "In our tests the cohesive energies of 22 transition metals missed by 0.4 eV per atom on average, and a compound carries its elements' errors in proportion.", "The states at the Fermi level are averaged over about 0.1 eV.", "The formation energy is relative to bcc Ta, antiferromagnetic δ-Mn (lower in r²SCAN than its usual form) and fcc Ir.", "r²SCAN can give a metal moments that are too large, or that the real one lacks, and can choose the wrong order."], "values": {"formation_energy_eV_per_atom": -0.636, "energy_above_hull_meV_per_atom": 0, "cohesive_energy_eV_per_atom": 6.99, "band_gap_eV": 0.0, "states_at_fermi_level_per_eV_per_atom": 0.26, "unenhanced_sommerfeld_coefficient_mJ_per_K2_per_mol_of_atoms": 0.62, "density_g_per_cm3": 17.09, "volume_Å3_per_atom": 15.07, "magnetic_order": "antiferromagnetic", "kind_of_order_is_decided_in_this_method": true, "net_moment_μB_per_formula_unit": 0.0, "formation_energy_with_spin_orbit_eV_per_atom": -0.635, "band_gap_with_spin_orbit_eV": 0.0, "states_at_fermi_level_with_spin_orbit_per_eV_per_atom": 0.27, "dimensions_of_bonding": 3, "is_polar": false, "nearest_neighbours_Å": {"Mn–Ir": 2.72, "Ta–Ir": 2.72}, "neighbours": {"Ta": "8 Ir at 2.72 Å and 4 Mn at 2.91 Å [cuboctahedron]", "Mn": "8 Ir at 2.72 Å and 4 Ta at 2.91 Å [cuboctahedron]", "Ir": "4 Ta at 2.72 Å, 4 Mn at 2.72 Å and 4 Ir at 2.91 Å [cuboctahedron]"}, "lowest_mixture_of_other_formulas": [{"formula": "TaIr2", "space_group": "I4_1/amd", "share_of_atoms": 0.5, "formation_energy_eV_per_atom": -0.723, "structure_is_from": "our own calculations"}, {"formula": "Mn3Ir", "space_group": "Pm-3m", "share_of_atoms": 0.333, "formation_energy_eV_per_atom": -0.363, "structure_is_by_analogy": true}, {"formula": "TaIr", "space_group": "Cmcm", "share_of_atoms": 0.167, "formation_energy_eV_per_atom": -0.652, "structure_is_by_analogy": true}], "energy_above_that_mixture_meV_per_atom": -45}, "structure": {"cell": {"a": 4.111, "c": 7.132}, "sites": [["Ta", "2a", 0, 0, 0], ["Mn", "2b", 0, 0, 0.5], ["Ir", "4d", 0, 0.5, 0.25]], "relaxed_in": "r²SCAN", "before_relaxation": {"source": "a calculated one from the Alexandria database", "space_group": "I4/mmm", "cell": {"a": 4.078, "c": 7.301}, "sites": [["Ta", "2a", 0, 0, 0], ["Mn", "2b", 0, 0, 0.5], ["Ir", "4d", 0, 0.5, 0.25]]}}, "notes_on_the_results": {"notes": ["The TaIr in the mixture lies 11 meV per atom below a measured form, which is in space group Pmma (COD 1523600).", "Another structure of this formula, one from Alexandria in space group P4/mmm, lies 35 meV per atom above the crystal.", "It has no gap, as the valence and conduction bands overlap, by at least 0.45 eV.", "With spin–orbit coupling it has no gap, as the valence and conduction bands overlap by at least 0.37 eV. Without it there is none, as they overlap by at least 0.45 eV. The two overlaps come from different k-points, so a change in them needn't all be the coupling's."]}, "run_times": {"relaxation_and_ground_state": ["The learned potential PET-OMat, first guess at the structure, which DFT may not use (4 atoms): 14 s on 4 vCPUs (Intel Xeon).", "r²SCAN single point, 8 runs (spin-polarised): from 5 s (4 atoms, 144 k-points) to 27 s (16 atoms, 144 k-points, light settings) on 4 vCPUs (Intel Xeon), summing to 1.9 min.", "r²SCAN single point, 3 runs (spin-polarised): from 9 s (16 atoms, 144 k-points, light settings) to 31 s (8 atoms, 1,728 k-points) on 16 vCPUs, summing to 70 s.", "r²SCAN relaxation (4 atoms, 9×9×9 k-mesh, spin-polarised, 6 steps): 13 s on 4 vCPUs (Intel Xeon).", "r²SCAN relaxation, 5 runs (spin-polarised): from 11 s (4 atoms, 3,456 k-points, 5 steps) to 33 s (8 atoms, 1,728 k-points, 4 steps) on 16 vCPUs, summing to 86 s.", "r²SCAN single point with band energies, 4 runs (16 atoms, 864 k-points, spin-polarised): from 24 s (bands at 99 k-points) to 84 s (bands at 280 k-points) on 16 vCPUs, summing to 2.9 min.", "r²SCAN single point with density of states (16 atoms, 75 k-points, 600-point k-mesh for the density of states, spin-polarised): 18 s on 16 vCPUs (Intel Xeon).", "r²SCAN+SOC single point with density of states (16 atoms, 75 k-points, 600-point k-mesh for the density of states): 37 s on 16 vCPUs (Intel Xeon).", "r²SCAN+SOC single point with band energies (16 atoms, 75 k-points, bands at 12 k-points): 15 s on 16 vCPUs (AMD EPYC).", "Together these used 1.9 vCPU-hours."]}}